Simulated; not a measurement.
{"formula": "ErRuSi", "space_group": "Pnma", "property": "optical response and colour of a metal", "method": {"name": "r²SCAN", "program": "our DFT code", "known_error": "In our tests on 21 metals, its reflectance near 633 nm missed the measured one by 4 percentage points in the median, but by 19 to 28 in copper, TiN and AuAl₂, and in an earlier test by 38 in VN."}, "notes": ["The spectrum is that of independent particles, without local fields or spin–orbit coupling. The free electrons' damping isn't calculated, but taken as 0.1 eV. The transitions between bands are smeared by 0.1 eV, and their lifetimes, which would smooth peaks and dips, are left out.", "A reflectance is a flat surface's at normal incidence, and the colour is that of its mirror reflection in daylight. They and ε are means over polarisations. The film is free-standing and has that mean ε, and the sunlight is AM1.5G. The sphere is far smaller than the wavelength, and a value for a range is a mean over photon energy.", "The 4f electrons of Er are held in the core, so every transition from or to them is missing.", "The lowest plasmon is taken as the first energy at which ε₁ rises through zero with an ε₂ under 2, or under 5 if that zero is sharp. The strongest peak of energy loss can lie far higher. Over 8 eV ε₁ often grazes zero, so the plasmon can be many eV wide, and another zero could have counted. Its energy hasn't been tested against measurement.", "The remaining notes are on the crystal's structure and ground state.", "Er is calculated as trivalent, with its 4f electrons held in the core, so their moment and levels are left out. Its PAW file is pslibrary's, regenerated with an added f projector that was set by agreement with VASP."], "caution": "The crystal's structure or ground state is in some doubt; see the notes after the results.", "structure": {"cell": {"a": 6.917, "b": 4.292, "c": 7.029}, "sites": [["Er", "4c", 0.0138, 0.25, 0.1878], ["Ru", "4c", 0.3465, 0.25, 0.934], ["Si", "4c", 0.1962, 0.25, 0.6064]], "relaxed_in": "r²SCAN", "starting_structure": "a calculated one from the Materials Project"}, "values": {"unscreened_plasma_energy_of_free_electrons_eV": 3.03, "least_unscreened_plasma_energy_over_polarisations_eV": 2.08, "polarisation_of_plasmon_and_onset": "along b", "lowest_plasmon_eV": 17.89, "interband_onset_eV": null, "reflectance_percent": {"450 nm": 44, "550 nm": 46, "633 nm": 49, "650 nm": 50}, "permittivity_at_633_nm": {"ε1": 4.2, "ε2": 18}, "interband_ε2": {"0.5 eV": 44, "0.75 eV": 31, "1 eV": 24, "1.25 eV": 22, "1.5 eV": 19, "2 eV": 18, "3 eV": 15, "5 eV": 8.1}, "colour_CIELAB": {"L*": 74, "a*": 2, "b*": 2, "C*": 3}, "sunlight_absorbed_by_an_opaque_piece_percent": 49, "daylight_through_a_10_nm_film_percent": 27, "width_of_hyperbolic_range_eV": 0.0, "absorption_of_a_small_sphere_in_water_um2_per_um3": {"400 to 700 nm": 14, "700 to 1350 nm": 5.8}, "mean_interband_ε2_from_800_to_2500_nm": 27}, "ground_state": {"method": "r²SCAN", "program": "our DFT code", "energy_above_hull_meV_per_atom": 0, "magnetic_order_without_4f_moments": "none"}, "notes_on_the_results": {"notes": ["The free electrons' plasma energy is 3.03 eV (2.1 along a, 3.8 along b and 3.0 along c). The plasmon is given for light polarised along b, where the crystal conducts best. That polarisation's ε₁ first rises through zero at 1.10 eV, but with an ε₂ of 17 that is too damped to count as a plasmon. The lowest zero that is sharp, or has little loss, is the plasmon at 17.89 eV.", "For light polarised along b, the ε₂ of the transitions between bands is already over 1 at 0.3 eV, the lowest energy that is looked at, so no onset is given. A clear window, in which it stays under 1 just above the plasmon, is looked for only where the plasmon lies under 5 eV.", "At 633 nm, depending on the polarisation, it reflects 48% along a, 47% along b and 53% along c, a contrast of 6 points.", "The absorption of a small sphere of it in water has no strong, clear peak between 0.5 and 5 eV, but rises to 50 μm² per μm³ by 5 eV. The sphere's plasmon needs ε₁ near −3.5 and a small ε₂.", "From 6.66 eV to 8 eV, the highest that is looked at, ε₁ is negative for one polarisation and positive for another, and that is the widest of several such stretches. But to count as hyperbolic it has to be larger in size than ε₂ in both, and no such range is 0.05 eV wide. Within that stretch it comes nearest at 7.56 eV, where ε is 0.79 + 6.1i along a, −0.13 + 7.7i along b and −0.76 + 5.2i along c.", "The remaining notes are on the crystal's structure and ground state.", "Learned potentials relaxed some other structures of this formula and put them higher, and DFT didn't calculate them, so one may still be lower."]}, "run_times": {"this_property": ["Our DFT code, r²SCAN single point with independent-particle optics (12 atoms, 300 k-points, 102 empty bands): 35 min on 4 vCPUs (AMD EPYC)."]}}